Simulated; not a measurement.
{"formula": "GdNi7O12", "space_group": "Im-3", "property": "plasma frequency and Fermi velocity", "method": {"name": "r²SCAN+U (U = 2.4 eV on Ni)", "program": "The DFT code and BoltzTraP2 26.3.1", "known_error": "In our tests on 28 metals, its plasma frequencies missed the measured ones by 13% in the median and were mostly too high, most of all in the magnets Fe and FeSn, at 1.7 and 2.6 times the measured."}, "notes": ["BoltzTraP2 interpolated the bands from 433 irreducible k-points. The sums over the Fermi surface are at 300 K, without spin–orbit coupling. The plasma frequency is Drude's, unscreened. All electrons are taken to have one mean free path λ, which isn't calculated. Correlations that make electrons heavier are left out.", "These figures depend on the U, and this method can leave a real Mott insulator metallic.", "These are the figures of the magnetic order that is given, and can change much with that order.", "The remaining notes are on the crystal's structure and ground state.", "r²SCAN+U can choose the wrong magnetic order, or give one to a crystal that really has none."], "caution": "The crystal's structure or ground state is in some doubt; see the notes after the results.", "values": {"plasma_frequency_eV": 2.58, "rms_fermi_velocity_1e5_m_per_s": 3.88, "resistivity_times_mean_free_path_1e-16_ohm_m2": 31.4, "spin_polarisation_of_current_percent": 100}, "structure": {"cell": {"a": 7.204}, "sites": [["Gd", "2a", 0, 0, 0], ["Ni", "6b", 0, 0.5, 0.5], ["Ni", "8c", 0.25, 0.25, 0.25], ["O", "24g", 0, 0.1752, 0.3085]], "relaxed_in": "r²SCAN+U (U = 2.4 eV on Ni)", "starting_structure": "a calculated one from the Open Quantum Materials Database"}, "ground_state": {"method": "r²SCAN+U", "program": "dft", "energy_above_hull_meV_per_atom": 64, "magnetic_order": "ferromagnetic", "kind_of_order_is_decided_in_this_method": false}, "notes_on_the_results": {"notes": ["The mean plasma frequency is 2.58 eV for the majority spin and 0.00 eV for the minority spin, which add in squares. In these sums the two spins have 0.16 and 0.00 states per eV and atom. With one relaxation time, the current's spin polarisation is 100%, in favour of the majority spin.", "The remaining notes are on the crystal's structure and ground state.", "The magnetic order is undecided, since the lowest states are too close to rank with confidence.", "The Ni ions lie on a symmetry axis and, by a rough count from the net moment, may have their d level partly filled, and no run started from a Jahn–Teller distortion that alternates from ion to ion. So r²SCAN+U could have missed a gap that needs such a distortion, or an order of the orbitals or charges.", "The crystal comes out as a metal with its U, which suits insulators: a U favours moments, and an order of charges or orbitals that would open a gap can be missed."]}, "run_times": {"this_property": ["r²SCAN+U single point with band energies, 8 runs (20 atoms, 8×8×8 k-mesh, spin-polarised): from 15 s (bands at 35 k-points) to 53 s (bands at 320 k-points) on 16 vCPUs (AMD EPYC), summing to 4.7 min.", "BoltzTraP2, band interpolation and Boltzmann transport, 4 runs (20 atoms, 8 bands): from 4 s (35 irreducible k-points) to 5 s (433 irreducible k-points) on 4 vCPUs (AMD EPYC), summing to 18 s.", "Together these used 76 vCPU-minutes."]}}